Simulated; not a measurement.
{"formula": "MnPdAuZn", "space_group": "I-4m2", "property": "electric field gradients and quadrupole couplings", "method": {"name": "r²SCAN", "program": "dft", "known_error": "These runs use the DFT code's usual PAW data, as the ground state did."}, "notes": ["The gradients are for atoms at rest. Vzz is the tensor's principal value of largest size. A coupling is the size of eQVzz/h, for the isotope's tabulated quadrupole moment Q (Stone, IAEA, INDC(NDS)-0833, 2021).", "Spin–orbit coupling is left out, which can move the gradients at and beside Au. In our tests it moved some heavy elements' by next to nothing, and Bi's in Bi₂Se₃ by over half.", "The gradients are those of the magnetic state, whose order, uneven filling of the orbitals or slight distortion can give a site a gradient or an asymmetry that the structure's symmetry forbids. Where it makes a site's atoms differ, the largest is given. An NQR line leaves out the hyperfine field of that order, which would split it.", "The remaining notes are on the crystal's structure and ground state.", "r²SCAN can give a metal moments that are too large, or that the real one lacks, and can choose the wrong order."], "caution": "Some of these results are doubtful; see the notes after them.", "structure": {"cell": {"a": 4.491, "c": 6.029}, "sites": [["Mn", "2a", 0, 0, 0], ["Pd", "2c", 0, 0.5, 0.25], ["Au", "2d", 0, 0.5, 0.75], ["Zn", "2b", 0, 0, 0.5]], "relaxed_in": "r²SCAN", "starting_structure": "a calculated one from the Alexandria database"}, "values": {"sites": {"Mn": {"Vzz_1e21_V_per_m2": -0.31, "asymmetry": 0.0, "isotope": "55Mn", "quadrupole_coupling_size_MHz": 2.49, "highest_NQR_line_MHz": 0.747}, "Pd": {"Vzz_1e21_V_per_m2": null}, "Au": {"Vzz_1e21_V_per_m2": 2.31, "asymmetry": 0.08, "Vzz_axis": "at right angles to c", "isotope": "197Au", "quadrupole_coupling_size_MHz": 30.5, "highest_NQR_line_MHz": 15.3}, "Zn": {"Vzz_1e21_V_per_m2": null}}}, "ground_state": {"method": "r²SCAN", "program": "dft", "energy_above_hull_meV_per_atom": 60, "magnetic_order": "antiferromagnetic"}, "notes_on_the_results": {"notes": ["In 10²¹ V/m², Vzz comes out as +0.39 (asymmetry 0.30) at Pd and −0.06 (asymmetry 0.00) at Zn. That isn't given as a value, since it changes much with the k-points.", "At Au, a coarser mesh of k-points changes the gradient by 11%.", "Among the atoms of Au, Vzz lies along 2 different directions.", "By Löwdin's projections in the DFT code, Au's d orbitals hold 9.72 electrons, and dxy + dx²−y² − (dxz + dyz)/2 − dz² is 0.00, with z along the axis of Vzz. These counts move charge from anions to cations, so they compare only between sites with like neighbours, and to about 0.03 electron. A positive imbalance makes Vzz more positive, but uneven p orbitals, which aren't counted, often outweigh it.", "The gradient at Au is less sure than the known error says. Those of linear gold(I) were 11 to 38% too small, and those of square-planar gold(III) up to 1.9 mm/s off, most of all where the measured one is near zero.", "At Mn, a coarser mesh of k-points may change the gradient by up to a quarter, or by 0.04 × 10²¹ V/m² where it is small.", "The remaining notes are on the crystal's structure and ground state.", "The crystal's relaxation began in space group F-43m with 4 atoms in the primitive cell, and didn't keep that symmetry.", "A non-collinear magnetic order, of which none was calculated, is likely to be lower."]}, "run_times": {"this_property": ["r²SCAN single point with electric field gradients (16 atoms, 800 k-points, spin-polarised): 59 s on 16 vCPUs (Intel Xeon).", "r²SCAN single point with electric field gradients on a coarser k-mesh as a check (16 atoms, 392 k-points, spin-polarised): 5.0 min on 4 vCPUs (Intel Xeon).", "r²SCAN single point (16 atoms, 864 k-points, spin-polarised): 1.7 min on 16 vCPUs (Intel Xeon).", "Together these used 63 vCPU-minutes."]}}